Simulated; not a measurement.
{"formula": "C12H12CoN4O4", "space_group": "C2/c", "property": "band gap", "method": {"name": "HSE06, without phonons or spin–orbit coupling", "program": "dft", "known_error": "In our tests on 44 magnetic insulators of 3d metals, HSE06 missed the measured gap, mostly an edge of absorption, by 0.7 eV on average, and was usually too wide."}, "notes": ["Excitations within a partly filled d shell can absorb light far below this gap.", "Coordinates of k are in the reciprocal axes of the conventional cell.", "The remaining notes are on the crystal's structure and ground state.", "r²SCAN+rVV10 can choose the wrong magnetic order, or give one to a crystal that really has none."], "values": {"band_gap_eV": 3.54, "gap_type": "indirect", "valence_top_at": "Γ", "conduction_bottom_at": "zone-boundary point k = (1, 0, 0)", "least_direct_gap_eV": 3.58, "least_direct_gap_at": "Γ"}, "structure": {"cell": {"a": 14.034, "b": 10.635, "c": 8.416, "beta": 94.67}, "sites": [["Co", "4e", 0, 0.1676, 0.25], ["C", "8f", 0.0464, 0.0305, 0.5376], ["C", "8f", 0.0554, 0.3509, 0.0114], ["C", "8f", 0.1078, 0.4248, 0.9164], ["C", "8f", 0.1867, 0.3084, 0.1879], ["C", "8f", 0.205, 0.4421, 0.9622], ["C", "8f", 0.2444, 0.3848, 0.0981], ["O", "8f", 0.0765, 0.1251, 0.4656], ["O", "8f", 0.0846, 0.0174, 0.1617], ["N", "8f", 0.0924, 0.2927, 0.1452], ["N", "8f", 0.2249, 0.2508, 0.3208], ["H", "8f", 0.0204, 0.3357, 0.5181], ["H", "8f", 0.0742, 0.469, 0.8104], ["H", "8f", 0.1808, 0.1039, 0.8615], ["H", "8f", 0.1872, 0.1863, 0.3779], ["H", "8f", 0.2042, 0.2427, 0.6512], ["H", "8f", 0.2499, 0.4976, 0.8906]], "relaxed_in": "r²SCAN+rVV10", "starting_structure": "a measured one from the Crystallography Open Database"}, "ground_state": {"method": "r²SCAN+rVV10", "program": "dft", "energy_above_hull_meV_per_atom": 162, "band_gap_eV": 1.69, "magnetic_order": "antiferromagnetic"}, "notes_on_the_results": {"notes": ["The remaining notes are on the crystal's structure and ground state.", "Its volume ends 6% smaller than in the measured structure from which it began. The calculation leaves out thermal and zero-point expansion."]}, "run_times": {"this_property": ["HSE06 single point with band energies (66 atoms, 12 k-points, bands at 3 k-points, spin-polarised): 1.9 min on 16 vCPUs (AMD EPYC)."]}}